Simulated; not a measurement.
{"formula": "CrPt12Cu3", "space_group": "P4/mmm", "property": "magnetic ground state among collinear orders", "method": {"name": "r²SCAN", "program": "dft", "known_error": "On metals of V to Ni other than oxides and halides in our tests, it told rightly whether a magnet has a net moment or is an antiferromagnet in 82 of 96, made strong magnets' net moments 14% too large on average, and gave moments to 13 of 22 that have no magnetic order. Its competing phases and elements may have used any of our builds. Put on one zero, their energies agreed within 0.13 meV per atom in nine of ten, but about one magnetic run in fifty ended in another state."}, "notes": ["The moments are spins alone, and a site's is that within a sphere whose radius is about 0.4 of its atom's shortest bond.", "The values with spin–orbit coupling rest on a further run, with no atom moved and the spins started along c. All the others leave it out.", "r²SCAN puts the magnetic metals Cr, Fe and Co too low in energy beside many of their compounds, so one that has been made can seem unstable, most of all where that element is among its competing phases.", "Plain r²SCAN's moments in the antiferromagnetic metals that we tested were about right where the measured ones are large, but 1 to 2 μB too high where those are about 2 μB or less. Plain r²SCAN also gives moments, small or large, to many metals that have no magnetic order."], "caution": "Some of these results are doubtful; see the notes after them.", "structure": {"cell": {"a": 3.878, "c": 15.453}, "sites": [["Cr", "1a", 0, 0, 0], ["Pt", "1c", 0.5, 0.5, 0], ["Pt", "1d", 0.5, 0.5, 0.5], ["Pt", "2h", 0.5, 0.5, 0.251], ["Pt", "4i", 0, 0.5, 0.1258], ["Pt", "4i", 0, 0.5, 0.3756], ["Cu", "1b", 0, 0, 0.5], ["Cu", "2g", 0, 0, 0.2519]], "relaxed_in": "r²SCAN", "starting_structure": "a calculated one from the Alexandria database"}, "values": {"magnetic_order": "antiferromagnetic", "kind_of_order_is_decided_in_this_method": true, "net_moment_μB_per_formula_unit": 0.0, "site_moments_μB": {"Cr": [3.1, -3.1]}, "with_spin_orbit": {"sizes_of_spin_moments_μB": {"Cr": 3.06}}, "without_it_on_the_same_k_points": {"sizes_of_spin_moments_μB": {"Cr": 3.09}}, "list_of_orders": [{"order": "the ground state's order (spins opposed in all of the Cr–Cr pairs at 3.87 Å and all at 15.48 Å)", "energy_meV_per_magnetic_atom": -27}, {"order": "spins opposed in all of the Cr–Cr pairs at 3.87 Å and none at 15.48 Å", "energy_meV_per_magnetic_atom": -27}, {"order": "spins opposed in none of the Cr–Cr pairs at 3.87 Å and all at 15.48 Å", "energy_meV_per_magnetic_atom": -3.1}, {"order": "parallel spins", "energy_meV_per_magnetic_atom": 0}]}, "ground_state": {"method": "r²SCAN", "program": "dft", "energy_above_hull_meV_per_atom": 3}, "notes_on_the_results": {"notes": ["By their coarse meshes of k-points, the list's energies can be several meV off.", "Spins are opposed in all of the Cr–Cr pairs at 3.88 Å and in none at 5.48 Å. The spins form alternating (111) layers, 2.7 Å apart.", "This is the lowest state found from six collinear starts. The list's distances and energies, per Cr, are from rougher runs with fewer k-points, on the structure relaxed from parallel spins. With the two compared states relaxed and with the full k-points, this state lies 30 meV per Cr below parallel spins. The list leaves out further states, from +1.9 up."]}}